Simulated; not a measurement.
{"formula": "WMoS4", "space_group": "Cmm2", "property": "Seebeck coefficient against doping and temperature", "of": {"carriers": "holes"}, "method": {"name": "Boltzmann equation at a constant relaxation time, on r²SCAN's bands with spin–orbit coupling and without rVV10", "program": "The DFT code and BoltzTraP2 26.3.1"}, "notes": ["BoltzTraP2 interpolated the bands from 298 k-points that symmetry leaves distinct, and misses further points near the edges by about 2 meV.", "Each mass is that of one parabolic band with as many holes and the same conductivity or Seebeck coefficient. Those are of the holes alone, and count the undoped crystal's own among them.", "The values without an axis are for grains of all orientations side by side.", "While one sign of carrier conducts, the coefficient depends on how the relaxation time changes with energy, and not on its length. The second set of values has scattering in proportion to the density of states, which in doped crystals missed measurements by more, nearly always falling short, and sometimes had the wrong sign.", "Doping only moves the Fermi level in the static crystal's bands, which is crude at 10²¹ per cm³. Phonon drag and polarons are left out, and whether the crystal can be so doped or so heated isn't calculated."], "caution": "Some of these results are doubtful; see the notes after them.", "values": {"net_doping_per_cm3": [1e+18, 1e+19, 1e+20, 1e+21], "seebeck_coefficient_microvolt_per_K": {"300 K": [459, 265, 100, 26], "600 K": [550, 353, 168, 56], "900 K": [549, 406, 217, 85]}, "seebeck_coefficient_with_scattering_by_density_of_states_microvolt_per_K": {"300 K": [410, 220, 70, 7], "600 K": [502, 306, 128, 12], "900 K": [538, 355, 168, 24]}, "seebeck_coefficient_by_axis_microvolt_per_K": {"a": {"300 K": [460, 265, 100, 26], "600 K": [550, 353, 168, 57], "900 K": [548, 406, 217, 84]}, "b": {"300 K": [458, 264, 99, 25], "600 K": [548, 351, 166, 50], "900 K": [560, 403, 213, 74]}, "c": {"300 K": [461, 266, 101, 27], "600 K": [552, 355, 170, 61], "900 K": [537, 410, 221, 95]}}, "conductivity_over_relaxation_time_1e18_per_ohm_m_s": {"300 K": [0.037, 0.36, 3.6, 32], "600 K": [0.036, 0.36, 3.5, 32], "900 K": [0.038, 0.35, 3.5, 32]}, "conductivity_over_relaxation_time_by_axis_1e18_per_ohm_m_s": {"a": {"300 K": [0.042, 0.42, 4.1, 37], "600 K": [0.041, 0.41, 4.1, 37], "900 K": [0.043, 0.4, 4.0, 36]}, "b": {"300 K": [0.036, 0.36, 3.5, 30], "600 K": [0.035, 0.35, 3.4, 30], "900 K": [0.036, 0.34, 3.3, 28]}, "c": {"300 K": [0.032, 0.32, 3.2, 30], "600 K": [0.032, 0.32, 3.2, 30], "900 K": [0.034, 0.31, 3.1, 30]}}, "undoped_seebeck_coefficient_microvolt_per_K": {"600 K": -52, "900 K": -32}, "undoped_seebeck_coefficient_with_scattering_by_density_of_states_microvolt_per_K": {"600 K": 507, "900 K": 438}, "undoped_seebeck_coefficient_by_axis_microvolt_per_K": {"a": {"600 K": -53, "900 K": -33}, "b": {"600 K": 105, "900 K": 96}, "c": {"600 K": -186, "900 K": -137}}, "undoped_conductivity_over_relaxation_time_1e18_per_ohm_m_s": {"600 K": 0.00022, "900 K": 0.013}, "undoped_conductivity_over_relaxation_time_by_axis_1e18_per_ohm_m_s": {"a": {"600 K": 0.00025, "900 K": 0.015}, "b": {"600 K": 0.00019, "900 K": 0.011}, "c": {"600 K": 0.00022, "900 K": 0.014}}, "undoped_carriers_of_each_sign_per_cm3": {"600 K": 3100000000000000.0, "900 K": 2e+17}, "fermi_level_below_the_valence_band_top_eV": {"300 K": [-0.07, -0.01, 0.1, 0.44], "600 K": [-0.2, -0.08, 0.07, 0.43], "900 K": [-0.35, -0.17, 0.04, 0.41]}, "conductivity_mass_in_electron_masses": {"300 K": [0.77, 0.77, 0.78, 0.87], "600 K": [0.79, 0.79, 0.8, 0.87], "900 K": [0.8, 0.8, 0.81, 0.89]}, "seebeck_mass_in_electron_masses": {"300 K": [0.77, 0.77, 0.77, 0.87], "600 K": [0.77, 0.77, 0.78, 0.95], "900 K": [0.79, 0.79, 0.8, 0.99]}, "highest_power_factor_over_relaxation_time_1e10_W_per_m_K2_s": {"300 K": 3.7, "600 K": 10, "900 K": 23}, "doping_at_that_power_factor_per_cm3": {"300 K": 6e+19, "600 K": 2e+20, "900 K": 1e+21}, "seebeck_coefficient_at_that_power_factor_microvolt_per_K": {"300 K": 130, "600 K": 131, "900 K": 85}, "with_a_coefficient_of_at_least_100_microvolt_per_K": {"highest_power_factor_over_relaxation_time_1e10_W_per_m_K2_s": {"900 K": 21}, "doping_at_that_power_factor_per_cm3": {"900 K": 6e+20}, "seebeck_coefficient_at_that_power_factor_microvolt_per_K": {"900 K": 100}}, "gap_of_these_bands_eV": 1.04}, "structure": {"cell": {"a": 3.179, "b": 12.644, "c": 5.488}, "sites": [["W", "2a", 0, 0, 0], ["Mo", "2b", 0, 0.5, 0.4978], ["S", "4e", 0, 0.1233, 0.3318], ["S", "4e", 0, 0.3769, 0.833]], "relaxed_in": "r²SCAN+rVV10", "starting_structure": "a calculated one from the Open Quantum Materials Database"}, "ground_state": {"method": "r²SCAN+rVV10", "program": "dft", "energy_above_hull_meV_per_atom": 3, "magnetic_order": "none"}, "notes_on_the_results": {"notes": ["The undoped crystal's own electrons and holes change the coefficient by 10 μV/K or more up to 10¹⁸ per cm³ at 900 K, and the second set's often at heavier doping and lower temperature too. Those values hang on the gap, and on giving electrons and holes the same relaxation time. r²SCAN usually makes a gap too narrow. HSE06 gives these bands a gap of 1.49 eV.", "The bands have a gap of 1.04 eV, against a gap of 1.09 eV without spin–orbit coupling.", "Within 0.3 eV of their top, the valence bands have maxima at the zone-boundary point k = (0, 1, 0) (one valley). Here k is in the reciprocal axes of the conventional cell. Valleys with a barrier of under 15 meV between them count as one.", "The undoped values hang on the gap, and the coefficient above all on the assumption that electrons and holes have the same relaxation time. At 600 and 900 K the two sets disagree even in its sign, so the bands alone don't settle it. At 600 K they hold only for a perfect crystal, since a real one's defects can outnumber so few carriers. At 600 K the coefficient can be tens of μV/K off, since the sums count no state over 18 kT from the Fermi level. At 300 K the gap is too wide for the sums to give them.", "The highest power factor is sought among the dopings of 10¹⁷ to 10²¹ per cm³ that give the coefficient the carriers' own sign, and leave the Fermi level within 0.5 eV of the gap. At 900 K it is still rising at one of those limits. At 900 K its coefficient is under 100 μV/K in size, so the carriers' own conduction of heat would leave a poor thermoelectric.", "The remaining notes are on the crystal's structure and ground state.", "At its size, the gap in r²SCAN+rVV10 is typically 20 to 40% too narrow, by our tests, and can be under half the real one."], "on_the_method": {"known_error": "In our only tests with gaps over 1 eV in r²SCAN, on three oxides and TiCoSb, whose gaps reach 2.2 eV, it fell short of all 14 measured coefficients, typically by a third."}}, "run_times": {"this_property": ["r²SCAN single point, 2 runs (6 atoms): 5 s (120 k-points) and 9 s (360 k-points) on 4 vCPUs (AMD EPYC).", "r²SCAN single point with band energies, 3 runs (6 atoms, 120 k-points): from 6 s (bands at 35 k-points) to 8 s (bands at 29 k-points) on 4 vCPUs (AMD EPYC), summing to 22 s.", "r²SCAN+SOC single point with band energies, 3 runs (6 atoms, 120 k-points): from 9 s (bands at 45 k-points) to 19 s (bands at 213 k-points) on 16 vCPUs (AMD EPYC), summing to 40 s.", "BoltzTraP2, band interpolation and Boltzmann transport (6 atoms, 12 bands, 298 irreducible k-points): 9 s on 4 vCPUs (AMD EPYC).", "BoltzTraP2, band interpolation and search for valleys (6 atoms, 12 bands, 298 irreducible k-points): 6 s on 4 vCPUs (AMD EPYC).", "Together these used 14 vCPU-minutes."]}}